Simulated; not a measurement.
{"material": "amorphous SiO₂/largely crystalline HfO₂ with an oxide layer of 75% P and 25% Ba", "family": "dipole layers between amorphous silica and largely crystalline hafnia", "design": {"dopant": "P", "codopant": "Ba", "share": 25}, "added_cations_1e14_per_cm2": {"Ba": 1.81, "P": 5.44}, "method": "Learned potentials made this structure. NEP89 quenched the two films, and PET-MAD relaxed them, and then, with every mass set to 25 u, melted the middle of the stack at 5000 K, held it at 3200 K for 4.5 ps, cooled it to 1400 K in 9 ps and then to 100 K, and relaxed it. r²SCAN at 500 eV (PAW, Γ point, dipole correction) then relaxed it for up to 12 steps, towards 0.12 eV/Å. Atoms tagged 0 stayed where the potentials put them, and those tagged 2 moved as one body. The undoped stacks' and crystalline oxides' values were calculated beforehand in the DFT code, with the same PAW files. A threshold shift is the vacuum step of a blank, which is the same stack with a layer of HfO₂, less this stack's. In trials with P alone, no chain of bonds joined the silica to the hafnia in 3 of 16 cells. The shift of such a cell is that of two separate faces with the oxide between them, and not of a bonded gate stack.", "check_against_measurements": "This method missed its check: for six elements, differences between mean shifts were 0.32 V off, where 0.25 was allowed and predicting no change gives 0.44. That supports a large change's direction, and not its size. The other quantities are unchecked. No measured shift was compared for Ba. No measured shift was compared for P.", "limits": "There is no silicon channel, gate metal or fixed charge, and the layer was put at the interface by hand. The potentials have no explicit long-range electrostatics. PET-MAD's energies favour large dipoles more than r²SCAN's do, so it probably exaggerates differences between layers. The slab's free faces can set its gap. The melt's height is fixed by an assumed volume for each oxide, which the added thickness mostly repeats.", "note": "This is one small glass. Its step scatters from glass to glass by 0.6 to 1.2 V, depending on the layer, so only the mean of many is a prediction. A state's shares are as the DFT code divides it among the atoms, and another division would give other shares.", "zero_of_the_shifts": "The blank only adds HfO₂ to HfO₂, which should shift nothing, yet its vacuum step lies 0.26 ± 0.05 V from that of the stack with no layer, for an unknown cause. So the zero of these shifts is unsure by about that much, and those from the blank were mostly more negative than the measured ones.", "threshold_shift_of_all_cells_V": {"mean": -0.817, "standard_error": 0.097, "cells": 127, "mean_from_the_stack_with_no_layer": -0.553}, "r2SCAN": {"vacuum_step_hafnia_less_silica_eV": -0.201, "slab_gap_eV": 4.135, "highest_filled_state_shares": {"O": 0.95, "Si": 0.0, "Hf": 0.02, "P": 0.04, "Ba": 0.0}, "lowest_empty_state_shares": {"O": 0.53, "Si": 0.13, "Hf": 0.28, "P": 0.02, "Ba": 0.03}, "threshold_shift_V": -1.407, "largest_force_left_eV_per_angstrom": 0.041, "dopants": {"Ba": {"effective_coordination_number": 5.36, "oxygen_bond_angstrom": 2.717, "share_of_its_oxygens_on_Si": 0.31, "share_of_its_oxygens_on_Hf": 0.46}, "P": {"effective_coordination_number": 3.89, "oxygen_bond_angstrom": 1.538, "share_of_its_oxygens_on_Si": 0.04, "share_of_its_oxygens_on_Hf": 0.79}}, "Si_O_Si_bridges": 48, "oxygens_on_one_Si": 1, "O_O_bonds": 0}, "structure_from_the_learned_potentials": {"cell_angstrom": [10.5, 10.5, 30.0], "elements": "O O O Si O Si O Si O O O Si Si O Si O Si O O Si O O O Si Si O O O Si Si O Si O Si O Si O Si O Si O O Si O Si O O O O Si O O O O O O O O O O Si O Si O Si O O O O O Si O Hf Hf O Hf O O O O O O Hf O Hf Hf O Hf O Hf O O O O O Hf Hf Hf O O Hf O Hf O O O O Hf Hf O O O Hf O O O Hf O O Hf O O O Hf O O O O O O Hf O Hf O O O Hf O O Hf O O Hf O O O O P O P O Ba O O O P O O O O P P O O O P O O Ba", "tags": "1110100110100011111010010000001110010101011001001011010100111100100011102221121221221211112211121112121211212121221211222122212121112122121212211111111111111111111111111", "positions_angstrom": [[2.75, 5.649, 9.873], [4.125, 1.756, 11.868], [4.518, 0.294, 9.739], [3.048, 6.274, 8.406], [5.741, 6.252, 10.06], [3.704, 4.766, 5.941], [3.866, 1.414, 7.452], [4.504, 0.266, 11.358], [0.63, 9.421, 12.094], [5.513, 8.206, 5.326], [6.471, 5.044, 12.133], [8.765, 9.824, 6.259], [5.03, 0.634, 8.268], [2.208, 0.648, 5.502], [2.08, 9.058, 11.389], [6.047, 10.299, 11.781], [5.667, 7.422, 8.924], [8.41, 8.949, 11.498], [8.521, 1.609, 9.759], [8.962, 6.721, 6.45], [4.146, 6.488, 12.28], [8.94, 5.704, 7.73], [10.147, 10.12, 5.415], [2.723, 5.917, 11.496], [7.987, 1.631, 8.246], [7.657, 6.452, 5.48], [0.04, 3.918, 8.887], [5.44, 9.821, 7.377], [5.764, 9.775, 5.77], [8.961, 4.293, 8.526], [3.446, 9.722, 11.994], [6.819, 8.935, 11.26], [0.843, 1.459, 8.895], [3.611, 1.467, 5.851], [2.461, 5.691, 5.338], [5.638, 6.367, 11.681], [8.666, 0.412, 7.449], [9.035, 2.072, 11.209], [1.766, 6.825, 7.585], [0.883, 10.356, 8.999], [6.324, 6.992, 7.524], [7.927, 4.388, 9.82], [3.832, 3.139, 11.028], [6.371, 1.542, 8.318], [6.106, 6.777, 5.918], [9.252, 0.723, 12.089], [8.414, 3.063, 7.596], [5.112, 5.533, 5.515], [2.049, 9.735, 9.911], [1.471, 6.856, 5.976], [6.401, 8.668, 9.699], [10.023, 9.887, 9.765], [4.819, 0.511, 5.175], [3.374, 4.321, 12.0], [8.879, 8.308, 6.855], [5.381, 3.413, 10.423], [3.632, 4.993, 7.562], [3.628, 3.132, 5.529], [2.15, 7.489, 11.378], [0.015, 2.731, 11.109], [9.753, 9.826, 11.358], [6.345, 7.712, 12.188], [1.202, 9.896, 5.921], [1.726, 8.403, 5.441], [6.845, 3.932, 10.98], [1.096, 9.805, 7.525], [4.09, 7.516, 8.605], [7.354, 10.024, 5.442], [7.75, 2.847, 11.859], [2.537, 2.952, 10.017], [0.93, 2.832, 9.738], [10.402, 6.494, 5.708], [4.038, 9.424, 24.391], [9.295, 9.419, 24.404], [5.185, 0.671, 24.825], [3.017, 9.792, 20.734], [9.291, 5.827, 15.974], [0.259, 2.419, 23.007], [6.722, 8.968, 19.241], [5.51, 5.923, 23.006], [5.181, 4.174, 24.821], [1.522, 4.674, 14.602], [4.034, 5.921, 24.391], [8.041, 2.42, 22.82], [5.775, 4.654, 19.413], [1.376, 0.671, 23.289], [6.756, 4.17, 21.128], [0.372, 7.992, 19.487], [9.456, 0.77, 20.798], [8.901, 5.714, 20.804], [0.262, 9.421, 23.008], [8.036, 5.923, 22.82], [9.042, 1.886, 18.597], [9.39, 3.845, 20.885], [3.881, 4.316, 20.034], [1.371, 7.67, 23.285], [9.863, 7.836, 15.519], [2.807, 2.47, 20.594], [0.273, 5.953, 19.921], [2.745, 0.676, 24.764], [0.368, 0.747, 19.235], [10.438, 7.666, 24.819], [2.26, 5.755, 20.581], [5.181, 7.672, 24.822], [7.971, 7.891, 16.704], [8.478, 3.756, 17.025], [7.999, 0.672, 24.782], [10.306, 4.051, 15.785], [4.036, 2.421, 24.393], [1.689, 9.569, 19.251], [2.784, 5.918, 22.802], [6.768, 7.621, 21.201], [1.372, 4.169, 23.286], [2.79, 9.432, 22.804], [1.751, 7.72, 21.118], [5.516, 9.424, 23.012], [8.127, 2.341, 20.717], [5.878, 4.75, 17.362], [2.741, 4.172, 24.76], [9.293, 2.417, 24.403], [0.256, 5.918, 23.003], [9.383, 7.81, 20.899], [7.996, 7.672, 24.777], [6.626, 4.172, 23.303], [10.438, 4.168, 24.821], [1.606, 2.297, 19.106], [2.788, 2.419, 22.803], [7.257, 1.583, 16.72], [2.742, 7.673, 24.754], [6.955, 0.648, 21.19], [8.249, 9.574, 20.64], [6.18, 9.196, 15.282], [9.29, 5.917, 24.402], [7.882, 5.719, 19.058], [7.995, 4.17, 24.777], [8.045, 9.429, 22.821], [7.576, 5.748, 17.1], [10.442, 0.668, 24.824], [1.567, 0.752, 21.191], [6.63, 0.672, 23.306], [1.643, 0.697, 14.846], [5.515, 2.422, 23.013], [6.626, 7.672, 23.303], [8.214, 8.079, 14.327], [1.21, 5.424, 12.183], [4.512, 8.482, 20.456], [9.582, 9.472, 19.033], [1.733, 6.317, 17.279], [5.489, 6.671, 19.241], [0.607, 5.413, 13.584], [1.581, 4.08, 21.257], [4.229, 5.144, 14.893], [6.936, 2.878, 18.912], [6.39, 6.61, 15.414], [9.997, 9.914, 15.363], [5.858, 7.958, 19.985], [9.828, 4.58, 13.75], [0.636, 0.591, 17.214], [0.402, 6.889, 14.056], [4.029, 0.916, 20.361], [7.9, 2.453, 17.734], [0.457, 0.674, 15.709], [1.069, 4.917, 17.171], [10.064, 2.013, 15.477], [0.557, 7.422, 17.31], [7.058, 8.006, 15.38], [2.7, 6.608, 16.179], [2.403, 6.519, 18.655], [7.666, 0.648, 14.406]]}, "structure_after_r2SCAN": {"cell_angstrom": [10.5, 10.5, 30.0], "elements": "O O O Si O Si O Si O O O Si Si O Si O Si O O Si O O O Si Si O O O Si Si O Si O Si O Si O Si O Si O O Si O Si O O O O Si O O O O O O O O O O Si O Si O Si O O O O O Si O Hf Hf O Hf O O O O O O Hf O Hf Hf O Hf O Hf O O O O O Hf Hf Hf O O Hf O Hf O O O O Hf Hf O O O Hf O O O Hf O O Hf O O O Hf O O O O O O Hf O Hf O O O Hf O O Hf O O Hf O O O O P O P O Ba O O O P O O O O P P O O O P O O Ba", "tags": "1110100110100011111010010000001110010101011001001011010100111100100011102221121221221211112211121112121211212121221211222122212121112122121212211111111111111111111111111", "positions_angstrom": [[2.751, 5.64, 9.859], [4.133, 1.737, 11.863], [4.52, 0.286, 9.735], [3.048, 6.274, 8.406], [5.729, 6.233, 10.056], [3.704, 4.766, 5.941], [3.866, 1.414, 7.452], [4.52, 0.251, 11.354], [0.645, 9.413, 12.086], [5.513, 8.206, 5.326], [6.485, 5.029, 12.122], [8.765, 9.824, 6.259], [5.03, 0.634, 8.268], [2.208, 0.648, 5.502], [2.096, 9.044, 11.388], [6.064, 10.283, 11.764], [5.667, 7.406, 8.929], [8.424, 8.925, 11.476], [8.528, 1.602, 9.754], [8.962, 6.721, 6.45], [4.15, 6.474, 12.273], [8.94, 5.704, 7.73], [10.147, 10.12, 5.415], [2.74, 5.902, 11.484], [7.987, 1.631, 8.246], [7.657, 6.452, 5.48], [0.04, 3.918, 8.887], [5.44, 9.821, 7.377], [5.764, 9.775, 5.77], [8.961, 4.293, 8.526], [3.465, 9.706, 11.987], [6.834, 8.915, 11.249], [0.859, 1.458, 8.895], [3.611, 1.467, 5.851], [2.461, 5.691, 5.338], [5.638, 6.346, 11.682], [8.666, 0.412, 7.449], [9.04, 2.057, 11.206], [1.766, 6.825, 7.585], [0.897, 10.355, 9.004], [6.324, 6.992, 7.524], [7.926, 4.386, 9.815], [3.842, 3.125, 11.03], [6.371, 1.542, 8.318], [6.106, 6.777, 5.918], [9.259, 0.705, 12.074], [8.414, 3.063, 7.596], [5.112, 5.533, 5.515], [2.062, 9.721, 9.906], [1.471, 6.856, 5.976], [6.414, 8.65, 9.688], [10.037, 9.886, 9.762], [4.819, 0.511, 5.175], [3.39, 4.311, 11.993], [8.879, 8.308, 6.855], [5.388, 3.396, 10.42], [3.632, 4.993, 7.562], [3.628, 3.132, 5.529], [2.166, 7.478, 11.375], [0.016, 2.718, 11.105], [9.764, 9.81, 11.354], [6.349, 7.695, 12.168], [1.202, 9.896, 5.921], [1.726, 8.403, 5.441], [6.851, 3.916, 10.974], [1.096, 9.805, 7.525], [4.09, 7.516, 8.605], [7.354, 10.024, 5.442], [7.754, 2.83, 11.85], [2.539, 2.942, 10.028], [0.933, 2.832, 9.742], [10.402, 6.494, 5.708], [3.865, 9.486, 24.282], [9.122, 9.481, 24.294], [5.012, 0.733, 24.716], [2.872, 9.839, 20.638], [9.227, 5.832, 15.822], [0.086, 2.481, 22.897], [6.57, 9.027, 19.105], [5.338, 5.984, 22.896], [5.008, 4.235, 24.711], [1.491, 4.689, 14.531], [3.861, 5.982, 24.281], [7.868, 2.481, 22.711], [5.64, 4.699, 19.293], [1.203, 0.733, 23.179], [6.588, 4.243, 21.007], [0.229, 8.046, 19.401], [9.303, 0.82, 20.696], [8.772, 5.772, 20.723], [0.089, 9.482, 22.898], [7.863, 5.984, 22.71], [8.943, 1.928, 18.482], [9.242, 3.906, 20.835], [3.74, 4.37, 19.899], [1.198, 7.731, 23.175], [9.823, 7.848, 15.391], [2.652, 2.524, 20.486], [0.134, 6.009, 19.825], [2.572, 0.737, 24.654], [0.244, 0.79, 19.142], [10.265, 7.727, 24.709], [2.125, 5.806, 20.488], [5.008, 7.733, 24.712], [7.948, 7.898, 16.633], [8.404, 3.793, 16.914], [7.826, 0.733, 24.672], [10.247, 4.077, 15.697], [3.862, 2.482, 24.283], [1.549, 9.614, 19.151], [2.611, 5.979, 22.692], [6.596, 7.695, 21.078], [1.199, 4.231, 23.176], [2.617, 9.493, 22.694], [1.604, 7.78, 21.017], [5.343, 9.486, 22.902], [7.996, 2.392, 20.627], [5.789, 4.795, 17.223], [2.568, 4.234, 24.65], [9.12, 2.478, 24.293], [0.083, 5.98, 22.893], [9.233, 7.87, 20.811], [7.823, 7.733, 24.667], [6.453, 4.233, 23.193], [10.265, 4.23, 24.711], [1.47, 2.348, 18.98], [2.615, 2.48, 22.693], [7.146, 1.646, 16.621], [2.569, 7.735, 24.644], [6.807, 0.716, 21.068], [8.088, 9.628, 20.526], [6.116, 9.234, 15.299], [9.117, 5.979, 24.292], [7.782, 5.749, 18.947], [7.822, 4.232, 24.667], [7.872, 9.49, 22.711], [7.512, 5.764, 17.001], [10.269, 0.73, 24.714], [1.406, 0.81, 21.072], [6.457, 0.734, 23.196], [1.652, 0.822, 14.807], [5.342, 2.483, 22.903], [6.452, 7.734, 23.194], [8.144, 8.177, 14.272], [1.212, 5.393, 12.102], [4.348, 8.522, 20.292], [9.441, 9.523, 18.936], [1.626, 6.382, 17.19], [5.379, 6.714, 19.107], [0.586, 5.398, 13.491], [1.445, 4.138, 21.145], [4.184, 5.116, 14.998], [6.842, 2.948, 18.795], [6.345, 6.656, 15.323], [10.033, 9.925, 15.205], [5.708, 8.016, 19.845], [9.816, 4.552, 13.632], [0.542, 0.596, 17.118], [0.351, 6.876, 13.934], [3.872, 0.966, 20.279], [7.806, 2.503, 17.633], [0.431, 0.715, 15.614], [0.985, 4.967, 17.081], [9.986, 2.026, 15.38], [0.427, 7.457, 17.205], [7.002, 8.052, 15.344], [2.58, 6.691, 16.088], [2.277, 6.593, 18.565], [7.656, 0.626, 14.385]]}, "run_times": ["melt and quench of 2 cells with the learned potential PET-MAD, 64 runs (169 atoms): 2,009 to 7,471 s each on 4 vCPUs (AMD EPYC, Intel Xeon).", "r²SCAN relaxation, 128 runs (169 atoms): 152 to 1,384 s each on 16 vCPUs (AMD EPYC, Intel Xeon).", "HSE06 single point, 4 runs (169 atoms): 619 to 763 s each on 16 vCPUs (AMD EPYC)."]}